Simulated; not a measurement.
{"formula": "Mn3Ga", "space_group": "P6_3/mmc", "property": "surface energy and work function", "of": {"face": "(1 0 -1 0)", "termination": "MnGa, with 2 Mn at 0.89 Å beneath it as cut"}, "method": {"name": "r²SCAN on a slab", "program": "dft", "known_error": "In our r²SCAN tests on four faces of Fe and Ni, work functions were 0.25 to 1.0 eV too low, and Fe's mean surface energy matched measurement; other magnets' are untested."}, "notes": ["The slab was started in the crystal's magnetic order, and no other was tried at the face.", "The surface stress is rough: in our test on one face of a metal, it went from 0.8 to 1.9 N/m with the mesh and the thickness.", "The moments are sizes, for each element's outermost atoms, however deep those lie. Each is within a sphere whose radius is about 0.4 of its atom's shortest bond, so a change in that bond at the face changes the value by that alone.", "The cut breaks 33.3 Mn–Ga (2.69 to 2.83 Å) and 16.7 Mn–Mn (2.73 to 2.83 Å) bonds per nm², for the two new faces together.", "The slab is bare and stoichiometric. A learned potential (PET-OMat) chose its cut and starting positions, from which r²SCAN relaxed it. A reconstruction may have been missed, and no other thickness was tried.", "The remaining notes are on the crystal's structure and ground state.", "r²SCAN can give a metal moments that are too large, or that the real one lacks, and can choose the wrong order.", "r²SCAN's large moments on Mn made several metals' volumes over 5% too large in our tests."], "caution": "The crystal's structure or ground state is in some doubt; see the notes after the results.", "values": {"surface_energy_J_per_m2": 1.32, "work_function_eV": 4.34, "tensile_surface_stress_averaged_over_directions_N_per_m": 1.1, "outer_atoms_move_out_from_slab_middle_A": {"Mn": -0.03, "Ga": -0.07}, "moment_within_spheres_of_topmost_atoms_μB": {"Mn": 4.11}, "their_moment_within_spheres_in_the_crystal_μB": {"Mn": 3.76}}, "structure": {"cell": {"a": 5.526, "c": 4.394}, "sites": [["Mn", "6h", 0.8334, 0.6668, 0.25], ["Ga", "2c", "1/3", "2/3", 0.25]], "relaxed_in": "r²SCAN", "starting_structure": "a calculated one from the Materials Project", "slab": {"atoms": 24, "thickness_A": 14.5, "surface_cell": {"a": 4.39, "b": 5.46, "gamma": 90.0}}}, "ground_state": {"method": "r²SCAN", "program": "dft", "energy_above_hull_meV_per_atom": 0, "magnetic_order": "ferrimagnetic"}, "notes_on_the_results": {"notes": ["The remaining notes are on the crystal's structure and ground state.", "A non-collinear magnetic order, of which none was calculated, is likely to be lower.", "In its magnetic order, a distortion strains the crystal by up to 2.4% and shifts atoms by up to 0.09 Å, which is averaged out in the structure that is given."]}, "run_times": {"this_property": ["The learned potential PET-OMat, first guess at the structure, which DFT may not use (8 atoms): 6 s on 4 vCPUs (AMD EPYC).", "The learned potential PET-OMat, screening and relaxations of candidate slabs, 3 runs (at most 96 atoms): from 18 s (1 face) to 2.1 min (12 faces) on 16 vCPUs, summing to 3.2 min.", "r²SCAN relaxation in a fixed cell, 3 runs (spin-polarised, cell with vacuum): from 5.6 min (24 atoms, 49 k-points, 4 steps) to 22 min (32 atoms, 42 k-points, 6 steps) on 16 vCPUs, summing to 34 min.", "r²SCAN single point, 6 runs (spin-polarised): from 85 s (24 atoms, 100 k-points, cell with vacuum) to 24 min (32 atoms, 80 k-points, cell with vacuum) on 16 vCPUs, summing to 33 min.", "Together these used 19 vCPU-hours.", "These runs were for 3 cuts of its faces together."]}}